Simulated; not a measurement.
{"formula": "TlAgRuF6", "space_group": "C2", "property": "orbital make-up of the electronic states", "method": {"name": "r²SCAN, with Löwdin's projections of the states", "program": "our DFT code", "known_error": "In our tests on 61 crystals, our DFT code and VASP agreed within 0.05 eV on a centre and 1 point on a share nine times in ten, but another choice of orbitals often changes a share by 10 to 60% of itself, and typically moves a centre by 0.1 eV, or by 0.3 for an early metal's d and 0.7 for a metal's p."}, "notes": ["Our DFT code projects the states on free atoms' orbitals, made orthogonal by Löwdin's method, and our own script averages over energy, so counts and shares are approximate.", "A shell's centre is the mean energy of the middle 80% of its filled states, over all its element's atoms, and its marks are the means around their 10% and 90% points. Its count includes its share of the bonds, so a formally empty shell has one too.", "What a shell has below the lowest energy that is counted, as in the 2s bands of N, O and F, is left out, so its count can be short.", "Energies are from the valence-band top, and states are counted down to −12 eV, or −17 for Tl 6s. A shell may have gaps between its marks, so its centre is a mean and needn't be a level. Weight in a distant band can pull a mark far out, and the centre too.", "The shares of the highest filled and the lowest empty state are means over any states that are degenerate with them. Those within 0.3 eV can differ, since a flatter band nearby can outweigh that state.", "The rest of the states lies in shells that aren't named, such as most elements' outer s, or in no orbital, as between the atoms. Most metals' empty p shells aren't projected on, so their neighbours' counts and shares take in part of that weight.", "These states are calculated without spin–orbit coupling, which would split Tl 6p.", "The remaining notes are on the crystal's structure and ground state.", "The magnetic orders were compared without spin–orbit coupling, which is strong on Ru, and can change which is lowest.", "r²SCAN can choose the wrong magnetic order, or give one to a crystal that really has none."], "caution": "The crystal's structure or ground state is in some doubt; see the notes after the results.", "values": {"filled_shells": {"Tl 6s": {"electrons_per_atom": 1.9, "centre_eV": -3.32, "lower_mark_eV": -6.4, "upper_mark_eV": -2.1}, "Tl 6p": {"electrons_per_atom": 0.3, "centre_eV": -5.0, "lower_mark_eV": -7.0, "upper_mark_eV": -1.8}, "Ag 4d": {"electrons_per_atom": 9.9, "centre_eV": -1.67, "lower_mark_eV": -3.2, "upper_mark_eV": -1.2}, "Ru 4d": {"electrons_per_atom": 5.6, "centre_eV": -4.03, "lower_mark_eV": -7.2, "upper_mark_eV": -0.3}, "F 2p": {"electrons_per_atom": 5.6, "centre_eV": -4.97, "lower_mark_eV": -6.8, "upper_mark_eV": -3.1}}, "shares_within_0.3_eV_of_the_valence_band_top_percent": {"Ru 4d": 69, "F 2p": 25, "Ag 4d": 2, "Tl 6p": 1, "the rest": 3}, "shares_within_0.3_eV_of_the_conduction_band_bottom_percent": {"Ru 4d": 74, "F 2p": 22, "Tl 6p": 1, "Ag 4d": 1, "the rest": 2}, "shares_of_the_highest_filled_state_percent": {"Ru 4d": 67, "F 2p": 27, "Ag 4d": 3, "the rest": 2}, "shares_of_the_lowest_empty_state_percent": {"Ru 4d": 75, "F 2p": 21, "Tl 6p": 1, "Ag 4d": 1, "the rest": 2}}, "structure": {"cell": {"a": 6.349, "b": 9.665, "c": 5.32, "beta": 92.32}, "sites": [["Tl", "2a", 0, 0, 0], ["Ag", "2b", 0, 0.7053, 0.5], ["Ru", "2b", 0, 0.3403, 0.5], ["F", "4c", 0.1394, 0.4862, 0.6859], ["F", "4c", 0.1496, 0.199, 0.6885], ["F", "4c", 0.2328, 0.3327, 0.272]], "relaxed_in": "r²SCAN", "starting_structure": "a calculated one from the Alexandria database"}, "ground_state": {"method": "r²SCAN", "program": "our DFT code", "energy_above_hull_meV_per_atom": 29, "magnetic_order": "antiferromagnetic"}, "notes_on_the_results": {"notes": ["The remaining notes are on the crystal's structure and ground state.", "The crystal's relaxation began in space group P312 with 9 atoms in the primitive cell, and didn't keep that symmetry.", "Without a U, the gap in r²SCAN of a compound with moments on an open d shell can be several times too narrow."]}, "run_times": {"this_property": ["Our DFT code, r²SCAN single point with density of states (18 atoms, 96 k-points, 640-point k-mesh for the density of states, spin-polarised): 2.9 min on 16 vCPUs (Intel Xeon)."]}}